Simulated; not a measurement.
{"formula": "Ce4RuPt3", "space_group": "Pmm2", "property": "plasma frequency and Fermi velocity", "method": {"name": "r²SCAN", "program": "The DFT code and BoltzTraP2 26.3.1", "known_error": "In our tests on 28 metals, its plasma frequencies missed the measured ones by 13% in the median and were mostly too high, most of all in the magnets Fe and FeSn, at 1.7 and 2.6 times the measured."}, "notes": ["BoltzTraP2 interpolated the bands from 504 irreducible k-points. The sums over the Fermi surface are at 300 K, without spin–orbit coupling. The plasma frequency is Drude's, unscreened. All electrons are taken to have one mean free path λ, which isn't calculated. Correlations that make electrons heavier are left out.", "These are the figures of the magnetic order that is given, and can change much with that order.", "Where Ce's 4f states lie at the Fermi level, their correlation can make the real velocity and plasma frequency far lower.", "The remaining notes are on the crystal's structure and ground state.", "r²SCAN leaves the 4f electron of trivalent Ce at the Fermi level, which can make an insulator a metal. A partly filled 4f shell has several states in r²SCAN, and a calculation can end in one that is up to 0.1 eV per atom above the lowest.", "r²SCAN can give a metal moments that are too large, or that the real one lacks, and can choose the wrong order."], "structure": {"cell": {"a": 3.945, "b": 4.497, "c": 10.549}, "sites": [["Ce", "1a", 0, 0, 0], ["Ce", "1b", 0, 0.5, 0.2929], ["Ce", "1c", 0.5, 0, 0.5271], ["Ce", "1d", 0.5, 0.5, 0.8025], ["Ru", "1a", 0, 0, 0.7872], ["Pt", "1b", 0, 0.5, 0.5816], ["Pt", "1c", 0.5, 0, 0.2454], ["Pt", "1d", 0.5, 0.5, 0.0712]], "relaxed_in": "r²SCAN", "starting_structure": "a calculated one from the Alexandria database"}, "values": {"plasma_frequency_eV": 3.21, "rms_fermi_velocity_1e5_m_per_s": 2.34, "resistivity_times_mean_free_path_1e-16_ohm_m2": 15.1, "lowest_plasma_frequency_eV": 2.68, "highest_plasma_frequency_eV": 3.6, "resistivity_times_mean_free_path_along_best_axis_1e-16_ohm_m2": 12.4, "resistivity_times_mean_free_path_along_worst_axis_1e-16_ohm_m2": 21.4, "spin_polarisation_of_current_percent": -43}, "ground_state": {"method": "r²SCAN", "program": "dft", "energy_above_hull_meV_per_atom": 27, "magnetic_order": "ferromagnetic"}, "notes_on_the_results": {"notes": ["The plasma frequency is 3.60 eV along b, 3.30 along a and 2.68 along c, with a root mean square of 3.21.", "The resistivity times λ is 12.4 × 10⁻¹⁶ Ω m² along b, 14.1 along a and 21.4 along c, with a harmonic mean of 15.1.", "The mean plasma frequency is 1.72 eV for the majority spin and 2.71 eV for the minority spin, which add in squares. In these sums the two spins have 1.34 and 0.35 states per eV and atom, with root-mean-square velocities of 1.41 and 4.36 × 10⁵ m/s. With one relaxation time, the current's spin polarisation is 43%, in favour of the minority spin."]}, "run_times": {"this_property": ["r²SCAN single point with band energies, 8 runs (8 atoms, 528 k-points, spin-polarised): from 5.4 min (bands at 320 k-points) to 15 min (bands at 504 k-points) on 16 vCPUs (Intel Xeon), summing to 73 min.", "BoltzTraP2, band interpolation and Boltzmann transport, 3 runs (8 atoms, 18 bands): from 5 s (90 irreducible k-points) to 7 s (504 irreducible k-points) on 4 vCPUs (Intel Xeon), summing to 17 s.", "Together these used 19 vCPU-hours."]}}